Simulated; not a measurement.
{"material": "amorphous Zr₉₄Nb₆ oxide", "family": "amorphous high-κ oxides", "design": {"base": "Zr", "second": "Nb", "second_percent": 6, "third": null, "third_percent": 0, "fourth": null, "fourth_percent": 0, "nitrogen": 0}, "nominal_atomic_percent": {"Nb": 1.98, "O": 67.0, "Zr": 31.02}, "method": "One cell of this glass, which learned potentials quenched from the melt and DFT then relaxed. One cell's values scatter about the glass's. Springs kept the hot anions from pairing. So fast a quench leaves more disorder than a real glass has, and the composition may really crystallise or unmix. VASP then calculated the cells in r²SCAN+rVV10 at one k-point, without spin. A cell counts as relaxed if no force is over 0.15 eV/Å. A learned potential proposes how the ions follow a strain or a field, and directions in which it slides are pinned. That can leave one cell's modulus a fifth too high. The moduli are Voigt's averages, an upper bound. Neighbours are counted within 1.32 times the cation's usual distance to its three nearest anions, and their means are over the cations. The mean bond length averages each kind of bond's median. The formation energy is from the elements' crystals and molecules, whose runs had their own cutoff and k-meshes, with no correction. The electrons' responses are plain r²SCAN's. The spectrum is of independent electrons on a finer mesh, with the empty bands raised by HSE06's shift. Tauc's line is fitted where α is 30,000 to 200,000 per cm, and no gap is given where it ends well below the cells' lowest transitions. The index is at 633 nm, from ε∞ in a finite field, with that spectrum's dispersion.", "check_against_measurements": {"summary": "Against measurements on dense films and bulk glasses of oxides and oxynitrides, this method's mean error, and its root-mean-square error in a change, were: density 1% low and 5% (45 cases); Young's modulus 18% low and 21% (29 cases); index 1% high and 3% (34 cases); dielectric constant κ 3% low and 37% (76 cases); Tauc gap 13% low and 23% (31 cases, and 1 with no value). Over amorphous materials of all sorts, they were 1% high and 2% for 50 bond lengths, and 1% high and 13% for 53 coordination numbers. No formation energy or thermal conductivity was compared.", "properties": {"density": {"bar": "met", "least_change_taken_as_resolved": "12%"}, "Young's modulus": {"bar": "missed, with an error in a change of 21% (23% among films), against a bar of 11% and 64% for predicting no change", "least_change_taken_as_resolved": "26%"}, "refractive index": {"bar": "missed, with an error in a change of 4.1% among films, against a bar of 3.5% and 19% for predicting no change", "least_change_taken_as_resolved": "7%"}, "dielectric constant κ": {"bar": "missed, with an error in a change of 37% (45% among films), against a bar of 15% and 90% for predicting no change", "least_change_taken_as_resolved": "57%"}, "Tauc gap": {"bar": "missed, with an error in a change of 23%, against a bar of 9% and 39% for predicting no change", "least_change_taken_as_resolved": "26%"}, "mean bond length": {"bar": "missed, with an error in a change of 2.7% among films, against a bar of 2% and 22% for predicting no change", "least_change_taken_as_resolved": "4%"}, "mean coordination number": {"bar": "missed, with an error in a change of 13% (15% among films), against a bar of 10% and 69% for predicting no change", "least_change_taken_as_resolved": "17%"}}}, "known_limit": "In the comparison with measurements, five of nine films with much La or Zr had a calculated κ of 1.6 to 1.8 times the measured one, though two of LaLuO₃ had a third too little. So a rise in κ that comes from adding either may not be real.", "atoms_in_the_cell": {"Nb": 2, "O": 67, "Zr": 31}, "density_g_per_cm3": 5.313, "youngs_modulus_gpa": 130.751, "mean_coordination": 6.364, "mean_bond_length_angstrom": 2.108, "formation_energy_ev_per_atom": -3.587, "bulk_modulus_gpa": 125.285, "shear_modulus_gpa": 49.3, "failures": [], "structure_from_the_learned_potential": {"cubic_cell_side_angstrom": 10.862, "positions_angstrom": {"Nb": [[10.629, 10.07, 1.193], [1.93, 3.499, 5.296]], "O": [[3.466, 9.023, 3.276], [2.618, 5.652, 8.914], [10.861, 5.893, 9.674], [8.031, 7.371, 6.96], [6.759, 5.324, 5.134], [10.544, 7.536, 4.341], [9.407, 5.457, 0.972], [5.757, 8.677, 4.477], [8.268, 5.383, 9.362], [9.485, 0.244, 2.314], [3.838, 10.398, 5.575], [5.18, 8.055, 6.909], [1.152, 9.206, 2.174], [9.225, 4.864, 6.473], [5.595, 4.506, 10.252], [10.829, 0.217, 4.529], [6.496, 10.476, 0.739], [9.734, 5.009, 3.949], [1.517, 1.823, 7.415], [6.431, 2.873, 4.505], [10.626, 3.139, 8.711], [3.302, 3.695, 6.614], [2.418, 1.581, 5.041], [2.726, 7.618, 7.247], [8.587, 9.554, 5.045], [8.814, 2.442, 3.453], [6.307, 4.762, 2.405], [7.27, 10.29, 7.43], [1.72, 5.332, 4.619], [3.64, 2.603, 8.774], [8.783, 1.229, 8.626], [1.594, 3.611, 10.511], [6.049, 8.243, 2.057], [9.798, 8.26, 1.152], [0.879, 10.797, 10.698], [10.802, 2.784, 1.317], [5.493, 5.337, 7.484], [1.512, 6.332, 2.094], [3.345, 1.242, 0.167], [8.565, 1.595, 5.93], [7.264, 6.752, 0.446], [7.958, 7.032, 3.331], [7.182, 3.494, 6.965], [0.083, 7.496, 6.889], [6.268, 1.591, 9.434], [7.792, 8.535, 9.583], [5.226, 1.831, 6.621], [1.723, 9.147, 5.164], [6.569, 0.481, 3.418], [3.361, 10.534, 8.404], [10.36, 8.45, 9.277], [4.054, 9.464, 0.786], [0.026, 2.839, 5.303], [9.129, 10.627, 10.669], [1.269, 0.821, 2.331], [4.015, 3.736, 4.202], [8.448, 3.092, 0.044], [2.069, 8.248, 10.324], [4.126, 6.529, 1.896], [4.163, 6.454, 4.456], [3.995, 0.861, 2.901], [6.204, 2.337, 1.123], [1.038, 4.601, 6.836], [3.772, 3.526, 1.547], [1.641, 3.333, 3.171], [10.414, 10.489, 7.271], [4.87, 7.738, 9.753]], "Zr": [[2.655, 7.902, 1.484], [2.806, 10.278, 10.235], [7.588, 5.505, 7.518], [10.316, 3.974, 10.578], [2.268, 10.697, 3.899], [9.161, 7.061, 10.316], [10.78, 2.106, 3.281], [7.642, 1.188, 0.036], [7.162, 4.716, 0.566], [5.977, 6.597, 3.313], [8.393, 0.464, 4.12], [6.928, 8.746, 6.15], [1.153, 7.243, 8.687], [9.048, 9.946, 8.754], [8.269, 3.828, 4.912], [3.403, 1.021, 6.929], [2.061, 2.399, 1.225], [7.042, 1.505, 7.483], [4.758, 2.733, 10.39], [5.248, 2.498, 2.928], [9.701, 6.678, 2.703], [6.226, 8.495, 0.063], [10.648, 9.21, 5.568], [4.255, 6.707, 8.261], [5.275, 3.924, 5.914], [3.719, 8.314, 5.441], [10.796, 5.878, 5.628], [10.371, 1.75, 7.2], [5.252, 9.98, 2.638], [1.931, 3.711, 8.484], [3.001, 5.209, 2.943]]}}, "structure_relaxed_by_dft": {"cubic_cell_side_angstrom": 10.849, "positions_angstrom": {"Nb": [[10.627, 10.084, 1.192], [1.926, 3.451, 5.33]], "O": [[3.461, 8.968, 3.276], [2.631, 5.649, 8.933], [10.846, 5.888, 9.655], [8.036, 7.382, 7.001], [6.779, 5.356, 5.132], [10.553, 7.536, 4.338], [9.388, 5.457, 0.963], [5.762, 8.644, 4.464], [8.284, 5.352, 9.359], [9.443, 0.242, 2.306], [3.867, 10.37, 5.541], [5.169, 8.027, 6.889], [1.156, 9.2, 2.197], [9.218, 4.85, 6.471], [5.584, 4.502, 10.222], [10.775, 0.238, 4.525], [6.508, 10.469, 0.784], [9.748, 4.992, 3.935], [1.528, 1.953, 7.24], [6.424, 2.9, 4.499], [10.636, 3.089, 8.716], [3.304, 3.754, 6.622], [2.42, 1.556, 4.979], [2.712, 7.574, 7.215], [8.573, 9.534, 5.055], [8.784, 2.442, 3.442], [6.297, 4.745, 2.409], [7.259, 10.291, 7.408], [1.718, 5.284, 4.637], [3.608, 2.579, 8.757], [8.739, 1.224, 8.643], [1.594, 3.64, 10.523], [6.041, 8.21, 2.058], [9.814, 8.253, 1.142], [0.903, 10.769, 10.675], [10.768, 2.772, 1.311], [5.502, 5.339, 7.474], [1.482, 6.323, 2.135], [3.329, 1.224, 0.16], [8.547, 1.606, 5.927], [7.238, 6.736, 0.418], [7.995, 7.011, 3.283], [7.161, 3.496, 6.952], [0.064, 7.507, 6.879], [6.227, 1.575, 9.428], [7.788, 8.56, 9.598], [5.202, 1.841, 6.603], [1.725, 9.167, 5.175], [6.545, 0.503, 3.451], [3.281, 10.526, 8.36], [10.358, 8.45, 9.264], [4.076, 9.432, 0.804], [10.849, 2.871, 5.291], [9.158, 10.626, 10.663], [1.22, 0.808, 2.296], [3.989, 3.682, 4.209], [8.436, 3.087, 0.039], [2.074, 8.218, 10.323], [4.096, 6.496, 1.894], [4.178, 6.396, 4.473], [3.983, 0.831, 2.874], [6.206, 2.348, 1.113], [1.021, 4.641, 6.871], [3.779, 3.497, 1.544], [1.639, 3.316, 3.162], [10.418, 10.512, 7.271], [4.854, 7.797, 9.705]], "Zr": [[2.649, 7.877, 1.498], [2.83, 10.241, 10.222], [7.592, 5.496, 7.518], [10.299, 3.973, 10.556], [2.263, 10.662, 3.851], [9.146, 7.065, 10.311], [10.753, 2.125, 3.271], [7.641, 1.186, 0.034], [7.15, 4.701, 0.56], [6.013, 6.578, 3.324], [8.396, 0.46, 4.116], [6.914, 8.732, 6.154], [1.148, 7.237, 8.672], [9.041, 9.938, 8.742], [8.262, 3.828, 4.899], [3.392, 1.008, 6.882], [2.045, 2.396, 1.22], [7.009, 1.513, 7.487], [4.733, 2.726, 10.379], [5.246, 2.473, 2.927], [9.763, 6.655, 2.686], [6.203, 8.499, 0.079], [10.632, 9.195, 5.568], [4.253, 6.694, 8.258], [5.261, 3.957, 5.899], [3.704, 8.282, 5.425], [10.793, 5.862, 5.63], [10.337, 1.761, 7.169], [5.264, 9.949, 2.675], [1.935, 3.74, 8.488], [3.0, 5.173, 2.959]]}}, "run_times": ["melt and quench on the learned potential PET-MAD-S 1.6 (with VASP's single points, to correct its pressure), 6 runs (100 atoms): 5,667 to 8,609 s each on 4 vCPUs (AMD EPYC).", "r²SCAN+rVV10 relaxation in VASP, 6 runs (100 atoms): 278 to 1,857 s each on 16 vCPUs (AMD EPYC, Intel Xeon).", "r²SCAN response to a field in VASP, 4 runs (100 atoms): 2,115 to 2,640 s each on 16 vCPUs (AMD EPYC, Intel Xeon).", "r²SCAN+rVV10 force constants in VASP, 4 runs (100 atoms): 465 to 1,065 s each on 16 vCPUs (AMD EPYC, Intel Xeon).", "r²SCAN+rVV10 elastic constants in VASP, 6 runs (100 atoms): 738 to 1,284 s each on 16 vCPUs (AMD EPYC, Intel Xeon).", "HSE06 levels in VASP, 4 runs (100 atoms): 183 to 360 s each on 16 vCPUs (AMD EPYC, Intel Xeon).", "r²SCAN optical spectrum in VASP, 4 runs (100 atoms): 673 to 1,058 s each on 16 vCPUs (AMD EPYC, Intel Xeon)."]}